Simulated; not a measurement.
{"formula": "Sc4MgIr2Zn", "space_group": "R-3m", "property": "optical response and colour of a metal", "method": {"name": "r²SCAN", "program": "dft", "known_error": "In our tests on 21 metals, its reflectance near 633 nm missed the measured one by 4 percentage points in the median, but by 19 to 28 in copper, TiN and AuAl₂, and in an earlier test by 38 in VN."}, "notes": ["The spectrum is that of independent particles, without local fields or spin–orbit coupling. The free electrons' damping isn't calculated, but taken as 0.1 eV. The transitions between bands are smeared by 0.1 eV, and their lifetimes, which would smooth peaks and dips, are left out.", "A reflectance is a flat surface's at normal incidence, and the colour is that of its mirror reflection in daylight. They and ε are means over polarisations. The film is free-standing and has that mean ε, and the sunlight is AM1.5G. The sphere is far smaller than the wavelength, and a value for a range is a mean over photon energy. The dip is the lowest clear local minimum from 390 to 750 nm, and its place is only rough.", "The lowest plasmon is taken as the first energy at which ε₁ rises through zero with an ε₂ under 2, or under 5 if that zero is sharp. The strongest peak of energy loss can lie far higher. Over 8 eV ε₁ often grazes zero, so the plasmon can be many eV wide, and another zero could have counted. Its energy hasn't been tested against measurement."], "structure": {"cell": {"a": 4.656, "c": 22.918}, "sites": [["Sc", "6c", 0, 0, 0.1276], ["Sc", "6c", 0, 0, 0.3779], ["Mg", "3a", 0, 0, 0], ["Ir", "6c", 0, 0, 0.252], ["Zn", "3b", 0, 0, 0.5]], "relaxed_in": "r²SCAN", "starting_structure": "a calculated one from the Alexandria database"}, "values": {"unscreened_plasma_energy_of_free_electrons_eV": 3.48, "least_unscreened_plasma_energy_over_polarisations_eV": 3.39, "polarisation_of_plasmon_and_onset": "none, as they are those of the mean ε", "lowest_plasmon_eV": 13.65, "interband_onset_eV": null, "reflectance_percent": {"450 nm": 38, "550 nm": 37, "633 nm": 41, "650 nm": 41}, "permittivity_at_633_nm": {"ε1": 3.0, "ε2": 12}, "dip_in_reflectance": {"wavelength_nm": 530, "reflectance_percent": 37}, "interband_ε2": {"0.5 eV": 51, "0.75 eV": 35, "1 eV": 26, "1.25 eV": 16, "1.5 eV": 12, "2 eV": 11, "3 eV": 12, "5 eV": 9.9}, "colour_CIELAB": {"L*": 68, "a*": 4, "b*": 0, "C*": 4}, "sunlight_absorbed_by_an_opaque_piece_percent": 50, "daylight_through_a_10_nm_film_percent": 39, "width_of_hyperbolic_range_eV": 0.0, "absorption_of_a_small_sphere_in_water_um2_per_um3": {"400 to 700 nm": 15, "700 to 1350 nm": 8.9}, "mean_interband_ε2_from_800_to_2500_nm": 26}, "ground_state": {"method": "r²SCAN", "program": "dft", "energy_above_hull_meV_per_atom": 27, "magnetic_order": "none"}, "notes_on_the_results": {"notes": ["The free electrons' plasma energy is 3.48 eV (3.5 across c and 3.4 along c). The mean ε₁ first rises through zero at 1.59 eV, but with an ε₂ of 12 that is too damped to count as a plasmon. The lowest zero that is sharp, or has little loss, is the plasmon at 13.65 eV.", "Up to 8 eV, the mean ε₂ of the transitions between bands has a local peak of 15 at 3.7 eV. It is already over 1 at 0.3 eV, the lowest energy that is looked at, so no onset is given. A clear window, in which it stays under 1 just above the plasmon, is looked for only where the plasmon lies under 5 eV.", "The absorption of a small sphere of it in water has no strong, clear peak between 0.5 and 5 eV, but rises to 53 μm² per μm³ by 5 eV. The sphere's plasmon needs ε₁ near −3.5 and a small ε₂.", "From 4.05 eV to 4.16 eV, ε₁ is negative for one polarisation and positive for another. But to count as hyperbolic it has to be larger in size than ε₂ in both, and no such range is 0.05 eV wide. Within that stretch it comes nearest at 4.14 eV, where ε is 0.43 + 15i across c and −0.31 + 14i along c."]}, "run_times": {"this_property": ["r²SCAN single point with independent-particle optics (8 atoms, 500 k-points, 124 bands, k·p interpolation between the k-points): 80 s on 4 vCPUs (AMD EPYC)."]}}